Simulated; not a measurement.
{"material": "amorphous Si₃₇Ti₃₂Nb₃₁ oxide", "family": "optical oxide films and glasses", "design": {"base": "Ti", "second": "Nb", "second_percent": 31, "third": "Si", "third_percent": 37, "fourth": null, "fourth_percent": 0}, "nominal_atomic_percent": {"Nb": 9.83, "O": 68.3, "Si": 11.73, "Ti": 10.14}, "method": "One cell of this glass, which learned potentials quenched from the melt and DFT then relaxed. One cell's values scatter about the glass's. Springs kept the hot anions from pairing. So fast a quench leaves more disorder than a real glass has, and the composition may really crystallise or unmix. VASP then calculated the cells in r²SCAN+rVV10 at one k-point, without spin. A cell counts as relaxed if no force is over 0.15 eV/Å. A learned potential proposes how the ions follow a strain or a field, and directions in which it slides are pinned. That can leave one cell's modulus a fifth too high. The moduli are Voigt's averages, an upper bound. Neighbours are counted within 1.32 times the cation's usual distance to its three nearest anions, and their means are over the cations. The mean bond length averages each kind of bond's median. The formation energy is from the elements' crystals and molecules, whose runs had their own cutoff and k-meshes, with no correction. The electrons' responses are plain r²SCAN's. The spectrum is of independent electrons on a finer mesh, with the empty bands raised by HSE06's shift. Tauc's line is fitted where α is 30,000 to 200,000 per cm, and no gap is given where it ends well below the cells' lowest transitions. The index is at 633 nm, from ε∞ in a finite field, with that spectrum's dispersion.", "check_against_measurements": {"summary": "Against measurements on dense films and bulk glasses of oxides and oxynitrides, this method's mean error, and its root-mean-square error in a change, were: density 1% low and 5% (45 cases); Young's modulus 18% low and 21% (29 cases); index 1% high and 3% (34 cases); dielectric constant κ 3% low and 37% (76 cases); Tauc gap 13% low and 23% (31 cases, and 1 with no value). Over amorphous materials of all sorts, they were 1% high and 2% for 50 bond lengths, and 1% high and 13% for 53 coordination numbers. No formation energy or thermal conductivity was compared.", "properties": {"density": {"bar": "met", "least_change_taken_as_resolved": "12%"}, "Young's modulus": {"bar": "missed, with an error in a change of 21% (23% among films), against a bar of 11% and 64% for predicting no change", "least_change_taken_as_resolved": "26%"}, "refractive index": {"bar": "missed, with an error in a change of 4.1% among films, against a bar of 3.5% and 19% for predicting no change", "least_change_taken_as_resolved": "7%"}, "dielectric constant κ": {"bar": "missed, with an error in a change of 37% (45% among films), against a bar of 15% and 90% for predicting no change", "least_change_taken_as_resolved": "57%"}, "Tauc gap": {"bar": "missed, with an error in a change of 23%, against a bar of 9% and 39% for predicting no change", "least_change_taken_as_resolved": "26%"}, "mean bond length": {"bar": "missed, with an error in a change of 2.7% among films, against a bar of 2% and 22% for predicting no change", "least_change_taken_as_resolved": "4%"}, "mean coordination number": {"bar": "missed, with an error in a change of 13% (15% among films), against a bar of 10% and 69% for predicting no change", "least_change_taken_as_resolved": "17%"}}}, "atoms_in_the_cell": {"Nb": 10, "O": 69, "Si": 12, "Ti": 10}, "density_g_per_cm3": 3.452, "youngs_modulus_gpa": 62.619, "mean_coordination": 4.844, "mean_bond_length_angstrom": 1.83, "formation_energy_ev_per_atom": -2.984, "static_dielectric_constant": 14.072, "refractive_index": 1.959, "tauc_gap_ev": 4.287, "bulk_modulus_gpa": 38.401, "shear_modulus_gpa": 25.492, "electronic_dielectric_constant": 3.67, "hse06_gap_between_levels_at_gamma_ev": 4.466, "failures": [], "structure_from_the_learned_potential": {"cubic_cell_side_angstrom": 11.137, "positions_angstrom": {"Nb": [[7.509, 10.826, 9.029], [2.352, 9.425, 3.86], [4.806, 0.659, 8.28], [2.772, 1.049, 5.479], [10.222, 8.778, 2.325], [5.894, 8.696, 3.034], [3.316, 2.399, 10.8], [9.359, 5.295, 0.508], [2.112, 9.373, 9.27], [5.899, 2.011, 3.322]], "O": [[10.218, 6.001, 5.318], [1.47, 5.116, 4.956], [4.115, 0.88, 0.601], [10.088, 5.158, 2.751], [2.619, 2.808, 4.864], [3.745, 4.009, 0.408], [8.293, 6.931, 7.314], [9.851, 8.264, 8.855], [9.309, 7.532, 3.482], [2.219, 6.149, 0.796], [6.51, 3.235, 1.683], [5.009, 9.789, 1.44], [0.841, 8.546, 2.49], [1.167, 6.583, 7.029], [7.791, 5.639, 1.539], [4.341, 1.243, 3.768], [1.77, 2.83, 9.813], [3.472, 10.147, 5.415], [10.026, 10.142, 3.621], [5.932, 6.062, 8.609], [2.184, 5.789, 9.357], [2.993, 8.037, 8.214], [3.671, 5.6, 7.245], [10.14, 9.801, 0.459], [11.063, 4.314, 7.058], [8.783, 3.335, 6.153], [6.801, 1.082, 8.091], [5.743, 3.98, 3.89], [1.65, 1.246, 6.968], [1.398, 0.018, 4.572], [7.591, 0.811, 10.951], [9.83, 8.755, 6.15], [5.355, 10.034, 7.399], [4.539, 2.218, 9.369], [8.71, 4.332, 8.461], [6.201, 9.561, 4.637], [2.627, 4.43, 2.737], [6.852, 0.78, 2.131], [3.925, 8.412, 3.56], [3.236, 10.921, 8.781], [0.427, 3.114, 3.577], [2.626, 10.55, 2.331], [7.96, 5.175, 4.198], [0.79, 9.997, 8.172], [4.327, 1.318, 6.614], [10.283, 2.225, 8.281], [1.812, 1.953, 1.003], [8.54, 3.696, 11.135], [2.869, 9.731, 11.017], [9.441, 11.024, 9.337], [7.383, 9.321, 1.968], [10.895, 3.736, 1.031], [1.069, 8.707, 5.011], [4.751, 5.772, 1.836], [1.124, 7.98, 10.25], [7.729, 9.276, 10.581], [5.805, 10.629, 9.936], [8.405, 6.439, 10.222], [6.184, 4.756, 6.494], [9.741, 7.381, 0.953], [9.042, 2.665, 2.596], [0.574, 0.494, 10.137], [9.959, 1.357, 0.501], [10.397, 0.226, 6.423], [11.007, 5.694, 10.634], [5.282, 7.349, 6.298], [6.35, 6.994, 3.334], [6.922, 2.009, 4.854], [7.883, 9.524, 7.717]], "Si": [[9.341, 6.011, 3.98], [10.393, 3.518, 2.572], [5.252, 5.953, 7.123], [3.308, 5.168, 1.476], [2.505, 6.483, 7.939], [9.715, 3.505, 7.479], [3.579, 10.548, 1.043], [10.257, 0.052, 10.734], [1.81, 3.88, 3.998], [0.402, 5.512, 6.097], [9.01, 8.388, 7.457], [1.321, 6.408, 10.586]], "Ti": [[7.741, 5.827, 8.614], [6.676, 10.524, 0.698], [0.14, 0.689, 7.886], [4.988, 9.133, 5.994], [7.987, 2.219, 1.052], [0.512, 2.311, 11.076], [7.221, 3.818, 5.331], [6.348, 5.201, 2.571], [9.206, 8.262, 10.533], [10.836, 9.991, 5.271]]}}, "structure_relaxed_by_dft": {"cubic_cell_side_angstrom": 11.107, "positions_angstrom": {"Nb": [[7.514, 10.805, 9.004], [2.329, 9.393, 3.851], [4.805, 0.659, 8.246], [2.777, 1.062, 5.427], [10.153, 8.759, 2.34], [5.903, 8.666, 3.052], [3.343, 2.401, 10.757], [9.308, 5.286, 0.491], [2.086, 9.392, 9.24], [5.862, 1.987, 3.318]], "O": [[10.168, 5.958, 5.307], [1.474, 5.147, 4.928], [4.119, 0.883, 0.618], [10.042, 5.136, 2.72], [2.647, 2.837, 4.837], [3.727, 4.034, 0.378], [8.219, 6.892, 7.279], [9.846, 8.195, 8.786], [9.238, 7.502, 3.484], [2.222, 6.202, 0.804], [6.493, 3.207, 1.702], [5.024, 9.752, 1.458], [0.801, 8.489, 2.529], [1.123, 6.579, 7.027], [7.744, 5.615, 1.538], [4.302, 1.198, 3.759], [1.793, 2.792, 9.753], [3.458, 10.147, 5.394], [9.97, 10.148, 3.603], [5.878, 6.045, 8.606], [2.155, 5.809, 9.351], [2.957, 8.048, 8.202], [3.627, 5.598, 7.224], [10.126, 9.763, 0.478], [11.062, 4.259, 7.012], [8.75, 3.293, 6.172], [6.811, 1.081, 8.046], [5.698, 3.936, 3.897], [1.642, 1.263, 6.916], [1.398, 0.04, 4.519], [7.617, 0.778, 10.922], [9.757, 8.731, 6.094], [5.32, 10.013, 7.386], [4.588, 2.221, 9.355], [8.734, 4.334, 8.462], [6.21, 9.553, 4.643], [2.623, 4.443, 2.706], [6.824, 0.765, 2.119], [3.941, 8.409, 3.602], [3.204, 10.961, 8.771], [0.442, 3.124, 3.569], [2.605, 10.488, 2.304], [7.925, 5.112, 4.184], [0.775, 9.975, 8.084], [4.319, 1.331, 6.591], [10.28, 2.215, 8.317], [1.824, 1.959, 0.99], [8.49, 3.674, 11.104], [2.943, 9.674, 10.957], [9.452, 10.957, 9.304], [7.399, 9.286, 1.981], [10.878, 3.71, 1.004], [1.066, 8.722, 5.061], [4.75, 5.79, 1.832], [1.076, 8.022, 10.237], [7.736, 9.233, 10.549], [5.808, 10.604, 9.913], [8.377, 6.423, 10.18], [6.154, 4.738, 6.494], [9.676, 7.363, 0.962], [9.038, 2.633, 2.594], [0.63, 0.421, 10.126], [9.964, 1.349, 0.479], [10.359, 0.271, 6.375], [10.967, 5.718, 10.636], [5.254, 7.333, 6.281], [6.343, 6.965, 3.391], [6.887, 1.971, 4.853], [7.84, 9.475, 7.703]], "Si": [[9.295, 5.976, 3.966], [10.385, 3.5, 2.548], [5.213, 5.939, 7.113], [3.305, 5.193, 1.456], [2.469, 6.49, 7.924], [9.712, 3.478, 7.48], [3.595, 10.503, 1.04], [10.26, 0.027, 10.706], [1.822, 3.902, 3.981], [0.396, 5.496, 6.078], [8.965, 8.339, 7.417], [1.304, 6.448, 10.577]], "Ti": [[7.691, 5.791, 8.591], [6.686, 10.482, 0.696], [0.16, 0.685, 7.84], [4.966, 9.117, 5.961], [7.977, 2.205, 1.064], [0.531, 2.294, 11.017], [7.194, 3.768, 5.344], [6.326, 5.182, 2.596], [9.219, 8.233, 10.484], [10.774, 9.982, 5.256]]}}, "run_times": ["melt and quench on the learned potential PET-MAD-S 1.6 (with VASP's single points, to correct its pressure), 6 runs (98 to 104 atoms): 3,798 to 6,524 s each on 4 vCPUs (AMD EPYC, Intel Xeon).", "r²SCAN+rVV10 relaxation in VASP, 6 runs (98 to 104 atoms): 322 to 2,113 s each on 16 vCPUs (AMD EPYC, Intel Xeon).", "r²SCAN response to a field in VASP, 4 runs (101 to 104 atoms): 1,198 to 3,735 s each on 16 vCPUs (AMD EPYC, Intel Xeon).", "r²SCAN+rVV10 force constants in VASP, 4 runs (101 to 104 atoms): 598 to 1,355 s each on 16 vCPUs (AMD EPYC).", "r²SCAN+rVV10 elastic constants in VASP, 6 runs (98 to 104 atoms): 864 to 1,711 s each on 16 vCPUs (AMD EPYC, Intel Xeon).", "HSE06 levels in VASP, 4 runs (101 to 104 atoms): 181 to 373 s each on 16 vCPUs (AMD EPYC, Intel Xeon).", "r²SCAN optical spectrum in VASP, 4 runs (101 to 104 atoms): 536 to 1,890 s each on 16 vCPUs (AMD EPYC, Intel Xeon).", "r²SCAN response to a field in VASP (again, by damped steps, as the Born charges had missed their sum rule) (101 atoms): 3,184 s on 16 vCPUs (AMD EPYC)."]}